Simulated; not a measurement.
{"formula": "SrAl2As2O7", "space_group": "R32", "property": "relaxed structure and formation energy", "method": {"name": "r²SCAN", "program": "dft", "known_error": "On oxides and halides in our tests, it missed measured formation enthalpies by 0.07 eV per atom and volumes by 1% on average. Its competing phases and elements may have used any of our builds. Put on one zero, their energies agreed within 0.13 meV per atom in nine of ten, but about one magnetic run in fifty ended in another state."}, "notes": ["A learned potential took the relaxation's first steps, and DFT finished it. No distortion of lower symmetry was looked for, except any that an order of spins or orbitals brings, so the crystal may be unstable against one.", "The hull is built from a list of measured and predicted phases of these elements, in the same method. Most of those were relaxed by a learned potential and then loosely by DFT, which in a few left the potential's cell as it was.", "A label such as O1 counts that element's sites, in the structure's order.", "Our list of phases has no other structure of this formula, so none was compared.", "The gap in r²SCAN is typically 20 to 30% too narrow, by our tests."], "structure": {"cell": {"a": 5.2, "c": 23.623}, "sites": [["Sr", "3a", 0, 0, 0], ["Al", "6c", 0, 0, 0.4283], ["As", "6c", 0, 0, 0.2284], ["O", "3b", 0, 0, 0.5], ["O", "18f", 0.0123, 0.4052, 0.9334]], "relaxed_in": "r²SCAN", "before_relaxation": {"source": "a calculated one from the Open Quantum Materials Database", "space_group": "R32", "cell": {"a": 5.207, "c": 23.538}, "sites": [["Sr", "3a", 0, 0, 0], ["Al", "6c", 0, 0, 0.4277], ["As", "6c", 0, 0, 0.2275], ["O", "3b", 0, 0, 0.5], ["O", "18f", 0.0116, 0.3992, 0.9337]]}}, "values": {"formation_energy_eV_per_atom": -2.526, "energy_above_hull_meV_per_atom": 1, "cohesive_energy_eV_per_atom": 5.41, "band_gap_eV": 4.78, "gap_is_direct": false, "least_direct_gap_eV": 4.84, "density_g_per_cm3": 3.63, "volume_Å3_per_atom": 15.37, "magnetic_order": "none", "dimensions_of_bonding": 3, "is_polar": false, "nearest_neighbours_Å": {"Al–O": 1.69, "As–O": 1.79, "Sr–O": 2.6}, "neighbours": {"Sr": "6 O at 2.60 Å [SrO₆ trigonal prism; 6 more O at 3.50 Å]", "Al": "4 O (1 at 1.69 and 3 at 1.77 Å) [AlO₄ tetrahedron]", "As": "3 O at 1.79 Å [AsO₃ trigonal pyramid]", "O1": "2 Al at 1.69 Å (180° apart)", "O2": "1 Al at 1.77 Å, 1 As at 1.79 Å (Al–O–As 116°) and 1 Sr at 2.60 Å"}, "shortest_distances_of_other_pairs_Å": {"Al–Al": 3.39, "Sr–Al": 3.75}, "lowest_mixture_of_other_formulas": [{"formula": "Al4As2O9", "space_group": "Pbam", "share_of_atoms": 0.556, "formation_energy_eV_per_atom": -2.636, "structure_is_by_analogy": true}, {"formula": "Sr3(AsO4)2", "space_group": "R-3m", "share_of_atoms": 0.361, "formation_energy_eV_per_atom": -2.519, "structure_is_from": "the Materials Project"}, {"formula": "Al2O3", "space_group": "R-3c", "share_of_atoms": 0.046, "formation_energy_eV_per_atom": -3.308, "structure_is_from": "the Materials Project"}, {"formula": "As", "share_of_atoms": 0.037}], "energy_above_that_mixture_meV_per_atom": 1}, "notes_on_the_results": {"notes": ["Through its 6 O, Sr shares corners with 6 Al and 6 As. Through its 4 O, Al shares corners with 3 Sr, 1 Al (Al–O–Al 180°) and 3 As. Through its 3 O, As shares corners with 3 Sr and 3 Al.", "The formation energy is relative to fcc Sr (ferromagnetic in r²SCAN, unlike the real metal; the moments lower that metal by about 8 meV per Sr atom), fcc Al, black As (not its usual form) and O₂ molecules.", "The relaxed crystal is itself among the listed phases, one from OQMD.", "No moments survive from a start with parallel spins.", "The band gap is indirect, from Γ to a point near k = (0.31, 0.35, 1). The least direct gap lies at a point near k = (0.29, 0.33, 1.13). Here k is in the reciprocal axes of the conventional cell."]}, "run_times": {"relaxation_and_ground_state": ["The learned potential PET-MAD, first guess at the structure, which DFT may not use (12 atoms): 26 s on 4 vCPUs (Intel Xeon).", "r²SCAN single point, 2 runs (12 atoms): 9 s (49 k-points, spin-polarised) and 13 s (196 k-points) on 4 vCPUs (Intel Xeon).", "r²SCAN relaxation (12 atoms, 49 k-points, 7 steps): 8 s on 4 vCPUs (AMD EPYC 9R45).", "r²SCAN single point with band energies, 3 runs (12 atoms, 49 k-points): from 10 s (bands at 20 k-points) to 16 s (bands at 51 k-points) on 4 vCPUs (Intel Xeon), summing to 37 s.", "Together these used 6.2 vCPU-minutes."]}}